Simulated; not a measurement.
{"formula": "Ni5Pd3", "space_group": "P4/mmm", "property": "relaxed structure and formation energy", "method": {"name": "r²SCAN", "program": "dft", "known_error": "On magnetic metals in our tests, it missed measured formation enthalpies by 0.08 eV per atom and volumes by 2% on average. Its competing phases and elements may have used one too. Put on one zero, their energies agreed within 0.13 meV per atom in nine of ten, but about one magnetic run in fifty ended in another state."}, "notes": ["A learned potential took the relaxation's first steps, and DFT finished it. No distortion of lower symmetry was looked for, except any that an order of spins or orbitals brings, so the crystal may be unstable against one.", "The hull is built from a list of measured and predicted phases of these elements, in the same method. Most of those were relaxed by a learned potential and then loosely by DFT, which in a few left the potential's cell as it was.", "In our tests the cohesive energies of 22 transition metals missed by 0.4 eV per atom on average, and a compound carries its elements' errors in proportion.", "The states at the Fermi level are averaged over about 0.1 eV.", "A label such as Ni1 counts that element's sites, in the structure's order.", "The formation energy is relative to ferromagnetic fcc Ni and fcc Pd (ferromagnetic in r²SCAN, unlike the real metal; the moments lower it by about 10 meV per atom).", "Our list of phases has no other structure of this formula, so none was compared.", "r²SCAN can give a metal moments that are too large, or that the real one lacks, and can choose the wrong order."], "caution": "Some of these results are doubtful; see the notes after them.", "values": {"formation_energy_eV_per_atom": 0.037, "energy_above_hull_meV_per_atom": 48, "cohesive_energy_eV_per_atom": 4.41, "band_gap_eV": 0.0, "states_at_fermi_level_per_eV_per_atom": 1.1, "unenhanced_sommerfeld_coefficient_mJ_per_K2_per_mol_of_atoms": 2.59, "density_g_per_cm3": 10.36, "volume_Å3_per_atom": 12.27, "magnetic_order": "ferromagnetic", "kind_of_order_is_decided_in_this_method": false, "net_moment_μB_per_formula_unit": 4.5, "dimensions_of_bonding": 3, "is_polar": false, "nearest_neighbours_Å": {"Ni–Ni": 2.43, "Ni–Pd": 2.6, "Pd–Pd": 2.63}, "neighbours": {"Ni1": "12 Ni (8 at 2.45 and 4 at 2.63 Å) [cuboctahedron]", "Ni2": "8 Ni (4 at 2.43 and 4 at 2.63 Å) and 4 Pd at 2.60 Å [cuboctahedron]", "Ni3": "12 Ni (4 at 2.43, 4 at 2.45 and 4 at 2.63 Å) [cuboctahedron]", "Pd1": "12 Pd (4 at 2.63 and 8 at 2.82 Å) [cuboctahedron]", "Pd2": "4 Ni at 2.60 Å and 8 Pd (4 at 2.63 and 4 at 2.82 Å) [cuboctahedron]"}, "lowest_mixture_of_other_formulas": [{"formula": "NiPd3", "space_group": "P4/mmm", "share_of_atoms": 0.5, "formation_energy_eV_per_atom": -0.023, "structure_is_by_analogy": true}, {"formula": "Ni", "share_of_atoms": 0.5}], "energy_above_that_mixture_meV_per_atom": 48}, "structure": {"cell": {"a": 2.633, "c": 14.163}, "sites": [["Ni", "1a", 0, 0, 0], ["Ni", "2g", 0, 0, 0.2229], ["Ni", "2h", 0.5, 0.5, 0.1129], ["Pd", "1b", 0, 0, 0.5], ["Pd", "2h", 0.5, 0.5, 0.3507]], "relaxed_in": "r²SCAN", "before_relaxation": {"source": "a calculated one from the Alexandria database", "space_group": "P4/mmm", "cell": {"a": 2.662, "c": 14.318}, "sites": [["Ni", "1a", 0, 0, 0], ["Ni", "2g", 0, 0, 0.2228], ["Ni", "2h", 0.5, 0.5, 0.1124], ["Pd", "1b", 0, 0, 0.5], ["Pd", "2h", 0.5, 0.5, 0.3516]]}}, "notes_on_the_results": {"notes": ["The relaxed crystal is itself among the listed phases, one from Alexandria.", "The magnetic order is undecided, since the lowest states are too close to rank with confidence."]}, "run_times": {"relaxation_and_ground_state": ["The learned potential PET-OMat, first guess at the structure, which DFT may not use (8 atoms): 8 s on 4 vCPUs (Intel Xeon).", "r²SCAN single point, 7 runs: from 10 s (8 atoms, 484 k-points, light settings) to 73 s (16 atoms, 242 k-points, spin-polarised, light settings) on 4 vCPUs (AMD EPYC), summing to 3.3 min.", "r²SCAN single point, 8 runs (16 atoms, spin-polarised): from 22 s to 74 s (both of those: 256 k-points, light settings) on 16 vCPUs, summing to 5.6 min.", "r²SCAN relaxation, 4 runs (spin-polarised): from 17 s (8 atoms, 392 k-points, 6 steps) to 80 s (16 atoms, 480 k-points, 5 steps) on 16 vCPUs (AMD EPYC), summing to 3.2 min.", "r²SCAN single point, 6 runs (spin-polarised, light settings): from 36 s to 83 s (both of those: 8 atoms, 484 k-points) on 4 vCPUs (AMD EPYC), summing to 6.6 min.", "r²SCAN single point, 15 runs (spin-polarised, light settings): from 51 s to 8.8 min (both of those: 16 atoms, 256 k-points) on 16 vCPUs (AMD EPYC), summing to 44 min.", "r²SCAN single point, with its SCF unconverged (16 atoms, 242 k-points, spin-polarised, light settings): 4.0 min on 4 vCPUs (AMD EPYC).", "r²SCAN relaxation, with its SCF unconverged (16 atoms, 216 k-points, spin-polarised): 80 s on 16 vCPUs (AMD EPYC).", "r²SCAN relaxation (16 atoms, 216 k-points, spin-polarised, 8 steps): 22 min on 16 vCPUs (AMD EPYC).", "r²SCAN single point with band energies (8 atoms, 900 k-points, bands at 223 k-points, spin-polarised): 21 s on 16 vCPUs (AMD EPYC).", "Together these used 21 vCPU-hours."]}}